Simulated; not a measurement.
{"formula": "Cu2MgSiSe3S", "space_group": "Cm", "property": "point defect", "of": {"defect": "Si vacancy"}, "method": {"name": "r²SCAN supercell at one k-point, searched from several starting structures in PBEsol, corrected for its size, and set against HSE06's band edges", "program": "VASP 6.6.1, with our DFT code for the band edges and the permittivity, and pydefect 0.10.1 for the correction", "known_error": "This sort of defect wasn't checked systematically, but donors' levels deeper than 0.1 eV were 0.4 eV from measured ones on average, and anion vacancies' 0.6 eV; formation energies were 0.5 eV off for Schottky and Frenkel pairs, nearly all in halides, and a like calculation of neutral oxygen vacancies was 0.8 eV off."}, "notes": ["Charges from +2 to −4 were calculated, in a supercell of 48 atoms whose images lie 10.3 Å apart. There, at one mean-value k-point, away from Γ, VASP relaxed 53 defect structures with PBEsol, and then, with r²SCAN, the best at each charge that the defect held. A relaxation stops, often at its first step in the second functional, once it is predicted to gain under 4 meV more in the first or 8 meV in the second, and that gain is counted. One that runs out of steps may have up to 50 meV left. The size correction (after Kumagai and Oba) uses a static permittivity of 8.8 to 9.1 by axis.", "The remaining notes are on the crystal's structure and ground state.", "r²SCAN puts Cu's and Ag's filled d levels too high, so such a compound's gap is typically 0.6 to 1.1 eV too narrow, and can close."], "caution": "Some of these results are doubtful; see the notes after them.", "structure": {"cell": {"a": 7.922, "b": 7.937, "c": 6.629, "beta": 126.18}, "sites": [["Cu", "4b", 0, 0.2359, 0], ["Mg", "2a", 0.4812, 0, 0.4739], ["Si", "2a", 0.9988, 0, 0.4828], ["Se", "2a", 0.6395, 0, 0.2252], ["Se", "4b", 0.1235, 0.2298, 0.7423], ["S", "2a", 0.0955, 0, 0.2384]], "relaxed_in": "r²SCAN", "starting_structure": "a calculated one from the Open Quantum Materials Database"}, "values": {"stable_charges": null, "transition_levels": null, "formation_energy_with_fermi_level_at_valence_band_top_eV": null, "formation_energy_with_fermi_level_in_mid_gap_eV": null}, "ground_state": {"method": "r²SCAN", "program": "our DFT code", "energy_above_hull_meV_per_atom": 20, "magnetic_order": "none"}, "notes_on_the_results": {"notes": ["The band edges are HSE06's, by our DFT code, 2.2 eV apart. Aligned by the mean electrostatic potential, HSE06's valence-band top lies 0.67 eV below r²SCAN's, and its conduction-band bottom 0.09 eV above r²SCAN's, whose gap is 1.46 eV with the supercell's settings. Unless it is said below, a deep level stays put while those edges move, so its depth changes by that edge's shift.", "The defect's levels aren't settled, since at a charge of +2 the whole cell rearranged. Started from the same rearrangement, the perfect supercell gains nothing that matters in PBEsol, so the rearrangement is the defect's own, and reaches too far for this cell.", "The study goes on without counting those runs of the defect, so none of the numbers below is settled. As the Fermi level rises through the gap, the defect's charge goes from +2 to −1, then −2, then −3. (+2/−1) isn't settled: at a charge of 0, a further hole may well be held like the one before it, but this method can't show by how much. Whatever that state's energy, the charges +1 and −1 cross 0.41 eV above the valence-band top and 1.81 eV below the conduction-band bottom, so the acceptor level is at least that deep. The charge of +2 may not be stable at all, since the state at a charge of 0 may lie lower. (−1/−2) lies 1.42 eV above the valence-band top and 0.80 eV below the conduction-band bottom. (−2/−3) lies 1.75 eV above the valence-band top and 0.47 eV below the conduction-band bottom. But one of the defect's orbitals is on the border between those that move with their band edge and those that don't, which leaves its formation energy and its level (−1/−2) unsettled.", "At a charge of −3, with one unpaired electron and 57% of the atoms' spin on two Se and three Cu, its nearest S (at first 2.16 Å away) moves about 0.1 Å outwards, and its 3 nearest Se (at first 2.29 Å away) move about 0.05 Å inwards. At a charge of −2, its nearest S (at first 2.16 Å away) moves about 0.05 Å outwards, and its 3 nearest Se (at first 2.29 Å away) move about 0.1 Å inwards. At a charge of −1, with three unpaired electrons, its nearest S (at first 2.16 Å away) moves about 0.1 Å outwards, and its 3 nearest Se (at first 2.29 Å away) move about 0.05 Å inwards. At a charge of +2, one Se atom nearby moves 2.1 Å, into the empty site, and then has 1 S at 2.33 Å and 2 Se at 2.45 Å.", "Formation energy, not settled: 2.99 eV with the Fermi level in mid-gap (2.78 eV at the valence-band top and 0.62 eV at the conduction-band bottom), under the conditions of growth that favour the defect most, with a chemical potential, counted from the element at 0 K, of −0.53 eV for Si, in equilibrium with elemental Cu, solid Cu₃SiSe₄ from OQMD, solid Mg₂SiSe₄ from the Materials Project and solid MgSe from the Materials Project. Under the conditions that favour it least, it costs 0.12 eV more. These energies put the crystal 20 meV per atom above its competing phases of other formulas, which is within the functional's error, so it is taken as level with them, which narrows the chemical potentials' range or fixes them.", "At a charge of +2 the defect can capture an electron from the conduction-band bottom, which frees 1.72 eV. Its luminescence isn't settled, since its levels aren't, so these numbers are only for information. The atoms then move, by 4.3 amu^½ Å in mass-weighted distance, and give 0.35 eV to phonons, so the emission peaks at 1.37 eV. Of that relaxation, 0.08 eV is the correction for the cell's size, mostly for the ions' polarisation beyond it. The motion and its forces are only those within the cell. By the forces that set off that motion, the phonons' mean energy is 23 meV, and so the Huang–Rhys factor is 15. That makes the band 0.21 eV wide at half its height in the cold, and 0.33 eV at 300 K. The two states' parabolas cross 1.3 eV up, which is the classical barrier to capture without light. Any error in HSE06's gap passes into these energies. This capture is at the level (+2/+1), 0.50 eV above the valence-band top and 1.72 eV below the conduction-band bottom. That isn't among the levels above, since the state at a charge of +1 misses being stable by 0.06 eV where it comes nearest. In that state, with one unpaired electron and 58% of the atoms' spin on two Se and one S, one Se atom nearby moves 2.3 Å, into the empty site, and then has 1 S at 2.45 Å and 2 Se at 2.47 to 2.52 Å.", "At a charge of +2, 0 and −1 at least one starting structure didn't settle, or rearranged the whole cell, and is left out. At a charge of −2 or above, the vacancy's holes can bond the anions around it in many ways. So further starting structures brought those anions together, or moved one towards the empty site. The most promising new structures, if any, were also relaxed in r²SCAN, and count where it finds them clearly lower. A still lower one isn't ruled out.", "These further numbers aren't settled. Another state at a charge of +2 isn't counted, since the whole cell rearranged. If it is counted, then by r²SCAN's own states, at +2, +1, 0, −1, −2, −3 and −4, (0/−1) lies 0.14 eV inside the valence band, and (+2/−1) lies 0.51 eV above the valence-band top. At a charge of −3 the search for a trapped hole found one that is bound by 2.17 eV, but only 22% of it lies on its leading atom.", "Each charge's spin was chosen at a k-point that splits degenerate levels, and in PBEsol unless another came close there, so a higher one may be the true one. At a charge of +2 it has in effect become Se on Si's site beside a vacancy of Se. No barrier to that change was calculated, so a plain vacancy may persist, with other levels. Only the nearest neighbours are listed, so longer bonds may be left out."]}, "run_times": {"this_property": ["Our DFT code, r²SCAN single point (8 atoms, 60 k-points): 13 s on 4 vCPUs (AMD EPYC).", "Our DFT code, HSE06 single point with band energies (8 atoms, 100 k-points, bands at 3 k-points): 94 s on 16 vCPUs (AMD EPYC).", "Our DFT code, r²SCAN single point with band energies (8 atoms, 5×5×5 k-mesh, bands at 4 k-points): 16 s on 4 vCPUs (AMD EPYC).", "Our DFT code, r²SCAN DFPT Γ-point phonons, permittivity and Born charges with their ground state (8 atoms, 128 k-points, further k-points of its own for the field's response): 67 s on 16 vCPUs (AMD EPYC).", "pydefect, finite-size charge corrections, 59 runs: 2 to 3 s each on 4 vCPUs, summing to 2.0 min.", "Its runs, timed or not, include those on the perfect crystal, and any on an element, but not those behind its hull of competing phases."]}}